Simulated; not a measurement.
{"formula": "TaO2F", "space_group": "Imma", "property": "spin–orbit splittings at the band edges", "method": {"name": "r²SCAN with spin–orbit coupling", "program": "dft", "known_error": "In our tests on 11 semiconductors with no atom heavier than tellurium, r²SCAN's split-off energies were typically 5% under the measured ones (in Carrier and Wei, arXiv:cond-mat/0403409), while its gaps are usually too narrow, and its spin splittings have had only one test against measurement (Sakano et al., arXiv:1205.3005)."}, "notes": ["The bands, and so the gap, were made self-consistent with spin–orbit coupling, with no atom moved.", "The crystal has an inversion, which with time reversal keeps every level twofold, so no band's spins are split.", "The remaining notes are on the crystal's structure and ground state.", "In a wide-gap oxide of Ti, V, Nb, Ta, Mo or W, the gap in r²SCAN is typically 0 to 15% below the measured edge of absorption, by our tests.", "With spin–orbit coupling a gap in r²SCAN is usually too narrow, so it needn't be nearer the real one than the gap without."], "values": {"r²SCAN_gap_without_the_coupling_eV": 3.04, "r²SCAN_gap_with_the_coupling_eV": 2.92, "valence_top_at": "Γ", "conduction_bottom_at": "Γ", "valence_spin_splitting_meV": 0, "valence_spin_splitting_coefficient_α_eV_Å": 0, "conduction_split_off_energy_eV": 0.48, "conduction_spin_splitting_meV": 0, "conduction_spin_splitting_coefficient_α_eV_Å": 0}, "measured": ["Measured on TaO2F (perovskite-type with empty A site, Pm-3m): band gap 4.1 eV (powder, diffuse reflectance).", "Measured on TaO2F (Pm-3m): optical gap 4.1 eV (powder, diffuse reflectance)."], "structure": {"cell": {"a": 5.615, "b": 7.666, "c": 5.637}, "sites": [["Ta", "4e", 0, 0.25, 0.0288], ["O", "4a", 0, 0, 0], ["O", "4c", 0.25, 0.25, 0.25], ["F", "4d", 0.25, 0.25, 0.75]], "relaxed_in": "r²SCAN", "starting_structure": "a calculated one from the Open Quantum Materials Database"}, "ground_state": {"method": "r²SCAN", "program": "dft", "energy_above_hull_meV_per_atom": 38, "magnetic_order": "none"}, "notes_on_the_results": {"notes": ["Without the coupling, the conduction edge at Γ has three levels within 175 meV. With it, the second pair of levels there lies 128 meV higher than the first, and the third 558 meV higher. That fits one threefold level which the crystal field has split, with a split-off energy of 477 meV, though the levels' orbitals weren't examined.", "Without the coupling, the valence edge isn't a threefold level that lies clear of the other bands, so it gets no split-off energy.", "The remaining notes are on the crystal's structure and ground state.", "The crystal lies 38 meV per atom above another structure of this formula, one from our own calculations in space group P3_121."]}, "run_times": {"this_property": ["r²SCAN+SOC single point with band energies (8 atoms, 4×4×4 k-mesh, with a search for the band edges over many further k-points): 6 s on 16 vCPUs (AMD EPYC)."]}}